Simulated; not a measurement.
{"fragment": "CCHCHC", "formula": "C4H2", "covered_by": "O*, 10 in the cell, or 9.8 a nm²", "face": "Ru(0001)", "about": "Part of a network of reactions for the thermal atomic layer deposition of Ru on itself. The slab was cut from the crystal at rev-vdW-DF2's lattice (a = 2.711, c = 4.276 Å), and is 6.4 Å thick, with its lowest 50% of atoms held. In rev-vdW-DF2's tests of this slab with Cl, CO and an adatom, a finer k-mesh than the energies' moved an energy of adsorption by up to 0.01 eV (0.5%), a wider cell (where the site was the same) by 0.01 eV (0.6%), and more held layers by 0.07 eV (3.3%), where the percentages are of those energies' mean size.", "method": "Plane-wave PAW DFT in our DFT code. rev-vdW-DF2 made the structures and vibrations, from starts that learned potentials proposed, and r²SCAN+rVV10, optB88-vdW and RPBE are single points on those structures. optB88-vdW is close kin to rev-vdW-DF2, so their agreement shows little. RPBE has no dispersion, so it binds large fragments too weakly, to the slab and to each other. A star marks what is adsorbed. Energies are electronic, with no zero-point energy unless they say so. PET-MAD ran with D3 dispersion. The slab is Ru64, with its lowest 32 atoms held, in a cell of 1.02 nm² by 22.5 Å, with a dipole correction. Its k-mesh is 2×2 shifted for structures and 3×3 shifted for energies, which are extrapolated from a Gaussian smearing of 0.2 eV. Each energy had a search for lower electronic states. rev-vdW-DF2's also tested for a magnet, and the other methods have spin only where it found one. In a bond or a structure the slab's atoms are marked (s) and the layer's (l), and z is from the slab's highest atom under the layer alone. Atoms count as bonded within 1.22 times the sum of their covalent radii plus 0.1 Å, and hollows of different stacking aren't told apart. Wavenumbers are with the slab held still, so by the reduced mass the stretch of a bond to one of its atoms is too low, by up to about half where that atom is much the lighter. The layer is held still too, so the stretch of a heavy atom's bond to one of its light atoms can be several times too low. The layer's copies are spectators, and whatever the equation names is added to them. Every structure has that same count, which stay whole on the slab but are arranged anew, and its energy is taken against the layer alone, as its own search arranged it, which needn't be the lowest way. What is added can squeeze the spectators into the rest of a small cell, which can cost more than on a wide face at this coverage. Only a metal atom that is added, bare or in a complex, may bond to spectators, and not if one of its ligands is their like. Any other bond to one counts as another species, and so as another step. Whether such a layer would form, or last at a process's temperature, isn't tested here.", "the_layer_alone_in_rev-vdW-DF2": {"copies_by_their_bonds": {"O to 3 Ru": 10}}, "known_errors": ["Against 9 binding energies of H, O and small molecules on Ru, Rh and Ir, derived from measurements, the mean absolute error was 0.33 eV (29% of the mean size) in rev-vdW-DF2, 0.49 (43%) in r²SCAN+rVV10, 0.33 (29%) in optB88-vdW and 0.29 (25%) in RPBE. In rev-vdW-DF2, all of them were too strong. RPBE's error is mostly that of NH₃ and two alkanes, which it binds too weakly or not at all. In rev-vdW-DF2, 7 differences between them of over 0.2 eV (0.61 on average) were 25% off, and 100% had the right sign. So rev-vdW-DF2 missed our pass mark (0.2 eV and 25%, with differences under 50% off and 85% right in sign). Trends between faces are barely tested. No measured case had a halogen, a precursor or a large ligand, or was on Mo or a compound.", "That check is of clean faces. Among spectators only two values were checked, water's binding among O on Ru and CO's barrier to burning among O on Rh (with 0.44 of a layer, against the measured 0.5), and the mean absolute error was 0.18 eV (20% of the mean size) in rev-vdW-DF2, 0.33 (37%) in r²SCAN+rVV10, 0.18 (21%) in optB88-vdW and 0.27 (30%) in RPBE. These are too few for a pass.", "A lower arrangement may exist. A fragment that is no step's reactant has seldom had such a start.", "Of 161 random states and tops on covered faces, a search twice as long from another seed found one lower by over 0.1 eV for 29 (18%), by 1.12 eV at most, and only a higher one for 25. It found one for 1 of the 2 that had none.", "In 14 random cases with no spin in the narrower cells, VASP's r²SCAN+rVV10 gave the saddles' heights over their two ends within 0.008 eV of this program's on average (1.0% of their mean size), and 0.04 eV at worst."], "search": "The learned potential PET-MAD relaxed 56 starts, and then 32 changes to the lowest. Some were set aside, as it broke up (6 starts); a spectator rose out of contact with the slab (2 starts); it bonded to a spectator (1 start). Another learned potential relaxed the lowest again. DFT relaxed 5 of the proposed structures.", "reaction": "4 CH4(g) → CCHCHC* + 7 H2(g)", "its_energy_eV": {"covered": {"rev-vdW-DF2": 4.89, "r²SCAN+rVV10": 5.45, "optB88-vdW": 5.0, "RPBE": 6.35, "range": "1.46 eV, 27% of their mean size (0.56 eV without RPBE)", "signs": "agree"}, "clean": {"rev-vdW-DF2": 3.38, "r²SCAN+rVV10": 3.81, "optB88-vdW": 3.55, "RPBE": 4.8}}, "rise_from_the_clean_face_eV": {"rev-vdW-DF2": 1.51, "r²SCAN+rVV10": 1.64, "optB88-vdW": 1.45, "RPBE": 1.55, "range": "0.19 eV, 12% of their mean size (0.19 eV without RPBE)", "signs": "agree"}, "in_rev-vdW-DF2": {"bonded": "C to 3 Ru (×2)", "bonded_on_the_clean_face": "C to 3 Ru (×2); C to 1 Ru (×2)", "bonds_to_the_slab_Å": {"C1–Ru(s)": [1.99, 2.02, 2.08], "C6–Ru(s)": [1.99, 2.02, 2.07]}, "own_bonds_Å": {"C1–C2": 1.44, "C2–H3": 1.09, "C2–C4": 1.38, "C4–H5": 1.09, "C4–C6": 1.44}, "bader_charge_e": -0.57, "bader_charges_e": {"C1": -0.4, "C2": 0.03, "H3": 0.09, "C4": 0.03, "H5": 0.09, "C6": -0.4}, "work_function_eV": {"the_layer_alone": 6.38, "with_it": 5.69}, "wavenumbers_cm-1": "138 262 306 425 431 516 537 652 726 777 886 1064 1116 1146 1329 1375 3076 3092", "to_the_nearest_spectators_Å": ["C1–O(l) 2.80", "C6–O(l) 2.80", "C1–O(l) 2.82"], "structure_Å": "C1 0.00 0.00 1.24; C2 -0.52 0.17 2.56; H3 0.10 0.37 3.44; C4 -1.91 0.16 2.57; H5 -2.53 0.36 3.44; C6 -2.43 0.00 1.24; Ru(s) -1.22 -0.70 -0.17; Ru(s) 1.46 -0.76 0.07; Ru(s) 0.12 1.61 -0.06; Ru(s) -3.90 -0.76 0.07; Ru(s) -2.55 1.61 -0.06; O(l) 1.45 -2.40 1.20; O(l) -3.88 -2.40 1.21; O(l) 1.44 2.43 1.23"}, "run_times": ["a search for a fragment's layers with the learned potential PET-MAD (82 atoms): 707 s on 16 vCPUs (AMD EPYC).", "anneals by molecular dynamics, and relaxations with a learned potential, and not DFT (74 atoms): 107 s on one shared H100.", "relaxations with a learned potential, and not DFT, 2 runs (74 to 80 atoms): 1 to 2 s each on one shared H100.", "rev-vdW-DF2 relaxation of a slab in our DFT code, 9 runs (74 to 80 atoms): 36 to 107 s each on 16 vCPUs (AMD EPYC, Intel Xeon).", "rev-vdW-DF2 single point on a slab in our DFT code, with a search for lower electronic states, 3 runs (74 to 80 atoms): 18 to 466 s each on 16 vCPUs (AMD EPYC, Intel Xeon).", "a search for a fragment's poses with the learned potential PET-MAD (70 atoms): 172 s on 16 vCPUs (AMD EPYC).", "a search for a fragment's poses among spectators with the learned potential PET-MAD (80 atoms): 245 s on 16 vCPUs (AMD EPYC).", "r²SCAN+rVV10 single point on a slab in our DFT code, with a search for lower electronic states, 2 runs (74 to 80 atoms): 125 to 392 s each on 16 vCPUs (AMD EPYC, Intel Xeon).", "optB88-vdW single point on a slab in our DFT code, with a search for lower electronic states, 2 runs (74 to 80 atoms): 40 to 61 s each on 16 vCPUs (AMD EPYC).", "RPBE single point on a slab in our DFT code, with a search for lower electronic states, 2 runs (74 to 80 atoms): 33 to 51 s each on 16 vCPUs (AMD EPYC, Intel Xeon).", "rev-vdW-DF2 force constants of an adsorbate by finite differences in our DFT code (80 atoms): 991 s on 16 vCPUs (Intel Xeon)."]}